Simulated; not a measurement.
{"formula": "SrAl2GeO6", "space_group": "C2/c", "property": "point defect", "of": {"defect": "Si on Al's site"}, "method": {"name": "HSE06 supercell at one k-point, with the atoms held where r²SCAN left them after a search in PBEsol, and corrected for its size", "program": "VASP 6.6.1, with our DFT code for the band gap and the permittivities, and pydefect 0.10.1 for the correction"}, "notes": ["Charges from +1 to −1 were calculated, in a supercell of 80 atoms whose images lie 10.2 Å apart. There, at one mean-value k-point, away from Γ, VASP relaxed twelve defect structures with PBEsol, and then, with r²SCAN, the best at each charge that the defect held. A relaxation stops, often at its first step in the second functional, once it is predicted to gain under 4 meV more in the first or 8 meV in the second, and that gain is counted. One that runs out of steps may have up to 50 meV left. The size correction (after Kumagai and Oba) uses a static permittivity of 6.3 to 8.3 by axis.", "Only the nearest neighbours are listed, so longer bonds may be left out.", "The remaining notes are on the crystal's structure and ground state.", "The gap in r²SCAN is typically 20 to 30% too narrow, by our tests."], "caution": "Some of these results are doubtful; see the notes after them.", "structure": {"cell": {"a": 9.625, "b": 10.931, "c": 5.618, "beta": 110.07}, "sites": [["Sr", "4e", 0, 0.1542, 0.25], ["Al", "8f", 0.2362, 0.08, 0.8419], ["Ge", "4e", 0, 0.6947, 0.25], ["O", "8f", 0.0779, 0.3739, 0.0439], ["O", "8f", 0.1354, 0.2117, 0.698], ["O", "8f", 0.179, 0.0229, 0.0849]], "relaxed_in": "r²SCAN", "starting_structure": "a calculated one from the Alexandria database"}, "values": {"host_band_gap_eV": 5.61, "stable_charges": null, "transition_levels": [{"charges": "+1/-1", "above_valence_band_eV": null, "below_conduction_band_eV": null}]}, "ground_state": {"method": "r²SCAN", "program": "our DFT code", "energy_above_hull_meV_per_atom": 60, "magnetic_order": "none"}, "notes_on_the_results": {"notes": ["VASP then ran HSE06 on three of the defect's structures and on the perfect cell, with the atoms held. Those are the states that were stable in r²SCAN or might become so, and the hybrid hasn't tested any other charge. The valence-band top is the perfect cell's highest level, moved by r²SCAN's step from its k-point to the true top, and the gap of 5.6 eV is HSE06's by our DFT code.", "The study in r²SCAN has these doubts. At a charge of −1, but for the move of the conduction-band bottom to HSE06's, electrons are bound hardly more deeply than in the perfect crystal, if at all, and may lie on the host. So that charge isn't counted. Whether a charge more negative than +1 is stable isn't known, since that turns on an energy that this method can't give. The hybrid ran only on its structures, so a level beside a charge of −1 isn't settled here either.", "As the Fermi level rises through the gap, the defect's charge seems to go from +1 to −1. (+1/−1) isn't settled, and came out 4.69 eV above the valence-band top and 0.93 eV below the conduction-band bottom. It takes more than one electron at once (negative U), and there the charge 0 lies 0.21 eV higher.", "Counting from the valence-band top, the study from r²SCAN's energies, in the same gap, has (+1/−1) at 4.61 eV. Not all of that study's levels are settled.", "At a charge of +1, it has 4 O at 1.64 Å, where Al had 4 O at 1.76 Å. At a charge of −1, it has 4 O at 1.57 to 1.67 Å, where Al had 4 O at 1.76 Å, and 2 O atoms have moved 0.8 to 1.0 Å off their sites.", "HSE06 often makes so wide a gap too narrow, by a few tenths of an eV or, in the widest, by over 2 eV, so levels may lie further from one edge or both than is given, and one just inside the true gap may be missed."], "on_the_method": {"known_error": "Twenty donors' levels were 0.13 eV from measured ones on average, but the eight deeper than 0.1 eV were 0.3 off and the worst 1.2."}}, "run_times": {"this_property": ["Our DFT code, r²SCAN single point (20 atoms, 36 k-points): 25 s on 4 vCPUs (Intel Xeon).", "Our DFT code, HSE06 single point (20 atoms, 24 k-points): 62 s on 16 vCPUs (Intel Xeon).", "Our DFT code, r²SCAN single point with band energies (20 atoms, 75 k-points, bands at 4 k-points): 32 s on 4 vCPUs (Intel Xeon).", "Our DFT code, r²SCAN DFPT Γ-point phonons, permittivity and Born charges with their ground state (20 atoms, 36 k-points, further k-points of its own for the field's response): 82 s on 16 vCPUs (Intel Xeon).", "pydefect, finite-size charge corrections, 13 runs: 2 to 3 s each on 4 vCPUs (AMD EPYC), summing to 31 s.", "Its runs, timed or not, include those on the perfect crystal, and the semilocal search for the defect's structures."]}}